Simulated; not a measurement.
{"formula": "Rb3U3VS8", "space_group": "R-3m", "property": "Bader charges", "method": {"name": "r²SCAN+rVV10, with Bader's analysis of the density", "program": "our DFT code", "known_error": "In our tests on over 100 crystals, our DFT code's and VASP's mean charges of an element differed by 0.01 e in the median, and by about 0.3 e at most, in perchlorates, where our DFT code's match a calculation with all the electrons."}, "notes": ["A Bader charge is not an oxidation state: in a salt it's usually smaller, and in an alloy it also counts how the atoms share the space.", "Our own script averages the atoms' charges, and gives any maximum of the density on a bond between two like atoms of a non-metal or metalloid to those atoms.", "Electrons between the atoms, as in an electride, count as an atom's unless the density has a maximum there.", "The values leave out spin–orbit coupling.", "The remaining notes are on the crystal's structure and ground state.", "A partly filled 5f shell has several states in r²SCAN, and a calculation can end in one that is up to 0.1 eV per atom above the lowest, with another gap and another ranking of the magnetic orders.", "The ground state's moments on uranium are the spins alone, without the orbital moments that spin–orbit coupling brings. The real moments on uranium, and their order, may be quite different, or they may vanish.", "r²SCAN puts the filled 5f levels of uranium too high and the empty ones too low, which can close a gap, and then makes its magnetic order unreliable.", "Without a U, r²SCAN+rVV10 can turn an insulating sulfide or selenide with moments into a metal, as r²SCAN did GaV₄S₈ in our tests, though most such metals had no gap in HSE06 either.", "r²SCAN+rVV10 can give a metal moments that are too large, or that the real one lacks, and can choose the wrong order."], "caution": "The crystal's structure or ground state is in some doubt; see the notes after the results.", "structure": {"cell": {"a": 7.929, "c": 23.213}, "sites": [["Rb", "9d", 0.5, 0, 0.5], ["U", "9e", 0.5, 0, 0], ["V", "3a", 0, 0, 0], ["S", "6c", 0, 0, 0.2679], ["S", "18h", 0.1597, 0.8403, 0.0611]], "relaxed_in": "r²SCAN+rVV10", "starting_structure": "a calculated one from the Alexandria database"}, "values": {"mean_charges_e": {"Rb": 0.81, "U": 2.03, "V": 1.38, "S": -1.24}, "mean_basin_volumes_Å3": {"Rb": 27.9, "U": 20.2, "V": 12.1, "S": 31.3}}, "ground_state": {"method": "r²SCAN+rVV10", "program": "our DFT code", "energy_above_hull_meV_per_atom": 24, "magnetic_order": "ferromagnetic", "kind_of_order_is_decided_in_this_method": false}, "notes_on_the_results": {"notes": ["The basins leave out 3% of the cell, where the density is under 0.001 electrons per bohr³.", "The remaining notes are on the crystal's structure and ground state.", "The magnetic order is undecided, since the lowest states are too close to rank with confidence."]}, "run_times": {"this_property": ["Our DFT code, r²SCAN+rVV10 single point with Bader charges (15 atoms, 400 k-points, spin-polarised): 1.7 min on 16 vCPUs (Intel Xeon)."]}}